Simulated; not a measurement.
{"formula": "BaY2CuO5", "space_group": "Pnma", "property": "relaxed structure and ground state", "method": {"name": "r²SCAN+rVV10", "program": "dft", "in_general": "The crystal is relaxed with density functional theory in a plane-wave PAW code, using r²SCAN+rVV10, with spin. That is r²SCAN, a meta-GGA functional, with the nonlocal rVV10 term for dispersion forces. DFT starts from a learned potential's guess (PET-MAD or PET-OMat) where that lies near the starting structure, and from the starting structure too where the guess goes far. A few collinear magnetic orders are tried wherever a moment survives, and the relaxation keeps the starting symmetry unless such an order lowers it. All this is at 0 K, for perfectly ordered crystals, without zero-point energy, spin–orbit coupling or a Hubbard U."}, "values": {"volume_Å3_per_atom": 13.53, "density_g_per_cm3": 6.26, "formation_energy_eV_per_atom": -3.056, "cohesive_energy_eV_per_atom": 6.31, "band_gap_eV": 1.61, "least_direct_gap_eV": 1.61, "magnetic_order": "antiferromagnetic", "net_spin_moment_μB_per_formula_unit": 0.0, "largest_atomic_spin_moment_μB": 0.63}, "structure": {"cell": {"a": 12.124, "b": 5.645, "c": 7.115}, "sites": [["Ba", "4c", 0.095, 0.25, 0.0692], ["Y", "4c", 0.2118, 0.25, 0.6155], ["Y", "4c", 0.4257, 0.25, 0.8966], ["Cu", "4c", 0.3395, 0.25, 0.2846], ["O", "4c", 0.3997, 0.25, 0.5809], ["O", "8d", 0.067, 0.5073, 0.6662], ["O", "8d", 0.2277, 0.0049, 0.3555]], "relaxed_in": "r²SCAN+rVV10", "starting_structure": "a measured one from the Crystallography Open Database", "before_relaxation": {"space_group": "Pnma", "cell": {"a": 12.179, "b": 5.659, "c": 7.132}, "sites": [["Ba", "4c", 0.0952, 0.25, 0.0698], ["Y", "4c", 0.2118, 0.25, 0.6163], ["Y", "4c", 0.4261, 0.25, 0.8958], ["Cu", "4c", 0.3406, 0.25, 0.2873], ["O", "4c", 0.3996, 0.25, 0.5801], ["O", "8d", 0.0675, 0.5072, 0.6655], ["O", "8d", 0.2276, 0.0044, 0.3562]]}}, "measured": ["Measured at 293 K: a = 12.179 Å, b = 5.659 Å and c = 7.132 Å (Hsu et al., Acta Crystallographica B, 1996; COD 2101545). The relaxed volume is 0.9% smaller. In the measured cell, the relaxed fractional coordinates put every atom within 0.03 Å of its measured place."], "notes_on_the_results": {"notes": ["Relaxed BaY₂CuO₅: space group Pnma, 36 atoms in the primitive cell, 13.53 Å³ per atom, 6.26 g/cm³", "Neighbours: Ba has 11 O at 2.60 to 3.23 Å. Y1 has 7 O at 2.29 to 2.35 Å. Y2 has 7 O at 2.27 to 2.37 Å and 1 Cu at 2.95 Å. Cu has 5 O (2 at 1.97, 2 at 2.00 and 1 at 2.23 Å) and 2 Y at 2.82 and 2.95 Å [CuO₅ square pyramid]. O1 has 1 Cu at 2.23 Å, 2 Y at 2.27 and 2.29 Å and 3 Ba (1 at 2.60 and 2 at 2.82 Å). O2 and O3 have 1 Cu at 1.97 to 2.00 Å, 3 Y at 2.29 to 2.37 Å and 2 Ba at 2.94 to 3.23 Å. The shortest Ba–Cu distance is 3.27 Å, Y–Y 3.27 Å, Ba–Y 3.53 Å and Ba–Ba 3.77 Å.", "Formation energy: −3.056 eV per atom, from bcc Ba (space group Im-3m), hcp Y (space group P6_3/mmc, ferromagnetic in r²SCAN+rVV10, unlike the real metal; the moments lower it by about 40 meV per atom), fcc Cu (space group Fm-3m) and O₂ molecules.", "Magnetism: antiferromagnetic, with no net moment. Spins are opposed in half of the Cu–Cu pairs at 5.03 Å and in all at 5.64 Å. The spins form alternating (011) layers, 4.4 Å apart. The moments within atomic spheres, whose radii are about 0.4 of each atom's shortest bond and so grow with it, are Cu ±0.63, O2 ±0.08, O3 ±0.09 μB.", "This is the lowest state found from 14 collinear starts. On the structure relaxed from parallel spins, rougher runs with fewer k-points give the states these energies in meV per Cu, by the share of Cu–Cu pairs that are opposed: this order (half at 5.03 Å, half at 5.70 Å, none at 6.08 Å and all at 7.11 Å), −9.0; half at 5.03 Å, half at 5.70 Å, none at 6.08 Å and none at 7.11 Å, −9.0; none at 5.03 Å, all at 5.70 Å, all at 6.08 Å and none at 7.11 Å, −7.7; all at 5.03 Å, none at 5.70 Å, all at 6.08 Å and none at 7.11 Å, −6.2; parallel, 0. With the full k-points, and relaxed only where that promised a gain, this state lies 9.0 meV per Cu below parallel spins. This order promised next to none, so its structure is the one to which the parallel start relaxed. The list leaves out further states, from −5.6 up.", "Band gap (r²SCAN+rVV10): 1.61 eV, direct. That is in the zone of the magnetic cell, which is twice as large as the crystal's primitive cell and folds its bands."]}, "run_times": {"this_calculation": ["The learned potential PET-MAD, first guess at the structure, which DFT may not use (36 atoms): 17 s on 4 vCPUs (AMD EPYC).", "r²SCAN+rVV10 single point, 20 runs (spin-polarised): from 7 s (36 atoms, 16 k-points, light settings) to 63 s (72 atoms, 48 k-points) on 16 vCPUs, summing to 7.2 min.", "r²SCAN+rVV10 single point (36 atoms, 18 k-points, light settings): 9 s on 4 vCPUs (AMD EPYC).", "r²SCAN+rVV10 relaxation (36 atoms, 40 k-points, spin-polarised, 6 steps): 26 s on 16 vCPUs (AMD EPYC).", "r²SCAN+rVV10 single point with band energies, 3 runs (72 atoms, 48 k-points, spin-polarised): from 87 s (bands at 23 k-points) to 2.9 min (bands at 32 k-points) on 16 vCPUs, summing to 6.7 min.", "Together these used 3.8 vCPU-hours."]}}